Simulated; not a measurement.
{"formula": "GeS", "space_group": "Pnma", "property": "the gap and the moments in a hybrid functional", "method": {"name": "a hybrid functional, starting from the crystal as relaxed in r²SCAN+rVV10", "program": "dft", "settings": {"hybrid": "r2SCANh"}, "run_in": "r²SCANh", "as_run": ["The DFT code calculated the crystal as relaxed in r²SCAN+rVV10, with no atom moved, in r²SCANh, which has 10% exact exchange at every range, with the rest of exchange and correlation from r²SCAN."], "in_general": "Bands and any moments are made self-consistent in the hybrid from the ground state's magnetic order, with atoms held and without spin–orbit coupling. The less a crystal screens, the more exact exchange it needs. In our tests against 125 nonmagnetic solids' measured gaps, HSE06 was mostly nearer where PBE0 gave under 5 eV, which averaged 0.5 too wide. PBE0 was nearer above. Beyond 6.5 eV both fell short. The DFT code gives the levels and the moments, and our own scripts find the band edges among them."}, "notes": ["The DFT code calculated the crystal as relaxed in r²SCAN+rVV10, with no atom moved, in r²SCANh, which has 10% exact exchange at every range, with the rest of exchange and correlation from r²SCAN."], "structure": {"cell": {"a": 10.574, "b": 3.604, "c": 4.424}, "sites": [["Ge", "4c", 0.1244, 0.25, 0.1302], ["S", "4c", 0.3476, 0.25, 0.9902]], "relaxed_in": "r²SCAN+rVV10", "starting_structure": "a measured one from the Crystallography Open Database"}, "values": {"band_gap_by_r²SCANh_in_eV": 1.77}, "notes_on_the_results": {"notes": ["Band gap (r²SCANh): 1.77 eV, direct, at Γ. r²SCAN+rVV10's own gap is 1.29 eV, and direct."]}, "run_times": {"this_calculation": ["r²SCANh single point with band energies (8 atoms, 96 k-points, bands at 5 k-points): 41 s on 16 vCPUs (AMD EPYC)."]}}